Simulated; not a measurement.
{"material": "amorphous P₀.₉Ti₀.₁O₂.₄₅ on Ge₇Sn", "family": "amorphous insulators on silicon, germanium and other cubic channels", "design": {"channel": "Ge7Sn", "host": "P", "guest": "Ti", "share": 0.1, "nitrogen": 0}, "what": "band alignment of amorphous P₀.₉Ti₀.₁O₂.₄₅ and Ge₇Sn(001), as the mean of 10 stacks", "method": "A stack is periodic, with two abrupt interfaces on Ge₇Sn(001), and has no native oxide, interlayer, hydrogen or fixed charge. The insulator has just enough extra anions to take the electrons of the faces' cut bonds. The channel is an unstrained, ordered cell of eight atoms, and not a random alloy. The insulator was melted and quenched between the faces by the learned potential PET-MAD, with every mass set to 25 u, under restraints that keep the channel whole, its back bonds free of anions, the anions apart and the film unpolarised. Then r²SCAN relaxed it for up to about eight steps at one k-point, with the channel's inner planes held, and lined up the two sides by the potentials at their atoms. The insulator's edges are medians over 6 cells of the glass alone, which PET-MAD quenched and r²SCAN relaxed. They are from PBE0 with 1/ε∞ of exact exchange, in one snapshot of PET-MAD's zero-point and 300 K vibrations. The channel's edges are HSE06's at r²SCAN's lattice, with the valence edge raised as spin–orbit coupling raises r²SCAN's. The code is our DFT code, but for the channel's lattice and spin–orbit shift and the glass's ε∞, which are VASP's. The optical permittivity is from r²SCAN in VASP.", "check_against_measurements": {"summary": "This method failed its check, against internal photoemission from one group on 12 channels and photoemission from seven groups on silicon. Between channels, a change in the insulator's conduction edge over the channel's valence edge was 0.68 eV off (root mean square), where 0.5 was allowed and predicting no change gives 0.70. A change of insulator was 0.69 eV off for electrons, against 0.64, and 0.87 for holes, against 0.92. Without silica, both were about twice as far off as predicting no change. Against internal photoemission, the conduction edges of insulators other than silica lay 0.5 eV too low on silicon, on average, and 0.5 eV too high on germanium. Barriers for holes were 0.7 eV too high on average, and Al₂O₃'s and HfO₂'s on silicon 0.9 to 2.3 eV too high. Nine of the alloy channels weren't compared, SiGe among them. The channel's gap, which the barrier for electrons subtracts, is unchecked, as are the density, the permittivity and the bonds.", "properties": {}}, "caveats": ["The potential feels no long-range field, and it sets where the ions near the interface end up, and so the interface's dipole. Melting eight pairs again in r²SCAN moved their mean barriers by up to 0.7 eV, and the standard errors leave that out.", "A stack has a gap if r²SCAN gives it over 0.3 eV at its one k-point. The others are averaged in, and the mean is unsound if they are the majority.", "By our own rule, a cell is partly crystallised if its cations' strongest Bragg peak is over half a perfect crystal's. Glassy ones have 0.15 to 0.4 of it, and some lie between.", "The hybrid's gaps of these glasses can miss those of real films by about 2 eV either way. Silica's is 9.9 eV against a measured 8.9 (Afanas'ev and Stesmans, 2000)."], "caution": "Some of these results are doubtful; see the notes after them.", "percent_of_stacks_with_a_gap": 40.0, "channel_gap_ev": 0.019, "values": {"electron_barrier_ev": null, "hole_barrier_ev": null, "insulator_gap_ev": 7.476, "density_g_cm3": 1.925, "optical_permittivity": 2.111}, "standard_errors_of_sampling": {"electron_barrier_ev": 0.257, "hole_barrier_ev": 0.281, "insulator_gap_ev": 0.278, "density_g_cm3": 0.067, "optical_permittivity": 0.051}, "standard_deviation_between_stacks_ev": 0.616, "with_the_glass_edges_from": {"r2scan": {"electron_barrier_ev": null, "hole_barrier_ev": null}, "hse06": {"electron_barrier_ev": null, "hole_barrier_ev": null}, "dielectric_dependent_pbe0_at_rest": {"electron_barrier_ev": null, "hole_barrier_ev": null}}, "partly_crystallised_but_counted_with_the_rest": {"stacks": "0 of 10", "cells_of_the_glass": "0 of 6"}, "definitions": "The barrier for holes is the channel's valence edge less the insulator's, and that for electrons is the insulator's conduction edge less the channel's. By our own rule, the glass's valence edge passes over one filled level for every 20 anions, which in oxides usually puts it 0.2 to 0.7 eV under the highest, and with nitrogen can put it further. Its conduction edge passes over up to as many empty levels that are spread over fewer than ten atoms.", "notes_on_the_results": {"caveats": ["The channel has next to no gap in this calculation, and any that the real one has would lower the barrier for electrons."], "why_null": "Most of this design's stacks have no gap, so charge can cross their interfaces and pin the line-up. The mean barriers are left null, as are those of each stack with no gap."}, "run_times": ["r²SCAN and HSE06 on the channel's crystal in our DFT code (8 atoms): 55 s on 16 vCPUs (Intel Xeon).", "melt, quench and vibrations of the glass with PET-MAD, 6 runs (107 atoms): 1,112 to 1,223 s each on 4 vCPUs (Intel Xeon).", "r²SCAN relaxation of the glass in our DFT code, 6 runs (107 atoms): 499 to 1,211 s each on 16 vCPUs (AMD EPYC, Intel Xeon).", "levels of the glass in our DFT code, once with HSE06 and twice with dielectric-dependent PBE0, 6 runs (107 atoms): 245 to 419 s each on 16 vCPUs (AMD EPYC, Intel Xeon).", "melt and quench of the insulator on the channel with PET-MAD, 10 runs (242 atoms): 540 to 1,627 s each on 16 vCPUs (AMD EPYC, Intel Xeon).", "r²SCAN relaxation of the stack in our DFT code, 10 runs (242 atoms): 403 to 957 s each on 16 vCPUs (AMD EPYC, Intel Xeon)."]}